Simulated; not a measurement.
{"step": "Mo((CH3)3CN)2Cl2* + H* → Mo((CH3)3CN)2Cl* + HCl*", "covered_by": "H*, 20 in the cell, or 11.4 a nm²", "face": "Mo(110)", "about": "Part of a network of reactions for the thermal atomic layer deposition of Mo on itself. The slab was cut from the crystal at rev-vdW-DF2's lattice (a = 3.149 Å), and is 6.7 Å thick, with its lowest 50% of atoms held. In rev-vdW-DF2's tests of this slab with Cl, CO and an adatom, a finer k-mesh than the energies' moved an energy of adsorption by up to 0.03 eV (1.5%), a wider cell (where the site was the same) by 0.02 eV (0.8%), and more held layers by 0.02 eV (0.9%), where the percentages are of those energies' mean size. ", "method": "Plane-wave PAW DFT in our DFT code. rev-vdW-DF2 made the structures and vibrations, from starts that learned potentials proposed, and r²SCAN+rVV10, optB88-vdW and RPBE are single points on those structures. optB88-vdW is close kin to rev-vdW-DF2, so their agreement shows little. RPBE has no dispersion, so it binds large fragments too weakly, to the slab and to each other. A star marks what is adsorbed. Energies are electronic, with no zero-point energy unless they say so. PET-MAD ran with D3 dispersion. The slab is Mo100, with its lowest 50 atoms held, in a cell of 1.75 nm² by 25 Å, with a dipole correction. Its k-mesh is 2×2 shifted for structures and 3×3 for energies, which are extrapolated from a Gaussian smearing of 0.2 eV. Each energy had a search for lower electronic states. rev-vdW-DF2's also tested for a magnet, and the other methods have spin only where it found one. In a bond or a structure the slab's atoms are marked (s) and the layer's (l), and z is from the slab's highest atom under the layer alone. Atoms count as bonded within 1.22 times the sum of their covalent radii plus 0.1 Å, and hollows of different stacking aren't told apart. Wavenumbers are with the slab held still, so by the reduced mass the stretch of a bond to one of its atoms is too low, by up to about half where that atom is much the lighter. The layer is held still too, so the stretch of a heavy atom's bond to one of its light atoms can be several times too low. The layer's copies are spectators, and whatever the equation names is added to them. Every structure has that same count, which stay whole on the slab but are arranged anew, and its energy is taken against the layer alone, as its own search arranged it, which needn't be the lowest way. What is added can squeeze the spectators into the rest of a small cell, which can cost more than on a wide face at this coverage. Only a metal atom that is added, bare or in a complex, may bond to spectators, and not if one of its ligands is their like. Any other bond to one counts as another species, and so as another step. Whether such a layer would form, or last at a process's temperature, isn't tested here. Each reactant and product is at its lowest found, in a cell of its own with the whole layer. But Mo((CH3)3CN)2Cl2* was sought by landing the free molecule, so a lower form may lie behind a barrier. A path may pass through such a form, and the values still count from the given one.", "the_layer_alone_in_rev-vdW-DF2": {"copies_by_their_bonds": {"H to 3 Mo": 20}}, "search": "The learned potential PET-MAD began 18 scans and 40 guesses with the bonds half made, tried tops in 32 further arrangements of the spectators, and refined the lowest. DFT tried 2 of its lowest paths, and a lower one may exist. Moves between sites, of the spectators too, are taken to be faster than the step.", "known_errors": ["Against 15 barriers of small molecules on Ru, Rh, Ir and NiAl, derived from measurements (three are those of functionals that match molecular beams, one of them RPBE), the mean absolute error was 0.41 eV (46% of the mean size) in rev-vdW-DF2, 0.50 (55%) in r²SCAN+rVV10, 0.35 (39%) in optB88-vdW and 0.16 (18%) in RPBE. On average rev-vdW-DF2 put the 7 from the gas 0.56 eV (77%) too low, the 5 splittings on the surface 0.29 eV (31%) too low and the 3 recombinations 0.28 eV (22%) too high. In rev-vdW-DF2, 29 differences between them of over 0.2 eV (0.87 on average) were 58% off, and 86% had the right sign. So rev-vdW-DF2 missed our pass mark (0.2 eV and 25%, with differences under 50% off and 85% right in sign). RPBE met it. Trends between faces are barely tested. No measured case had a halogen, a precursor or a large ligand, or was on Mo or a silicide.", "In all 26 whole reactions that were checked against tabulated enthalpies (of metal halides, carbonyls and RuO₄), all four methods put the way from the gaseous precursor to the film too far uphill, by a mean 1.6 to 1.9 eV a molecule (47% to 57% of the mean size). Their spread doesn't show this error, and how it's shared among the steps is unknown.", "That check is of clean faces. Among spectators only two values were checked, water's binding among O on Ru and CO's barrier to burning among O on Rh (with 0.44 of a layer, against the measured 0.5), and the mean absolute error was 0.18 eV (20% of the mean size) in rev-vdW-DF2, 0.33 (37%) in r²SCAN+rVV10, 0.18 (21%) in optB88-vdW and 0.27 (30%) in RPBE. These are too few for a pass.", "A lower arrangement may exist. A fragment that is no step's reactant has seldom had such a start.", "Of 161 random states and tops on covered faces, a search twice as long from another seed found one lower by over 0.1 eV for 29 (18%), by 1.12 eV at most, and only a higher one for 25. It found one for 1 of the 2 that had none.", "In 14 random cases with no spin in the narrower cells, VASP's r²SCAN+rVV10 gave the saddles' heights over their two ends within 0.008 eV of this program's on average (1.0% of their mean size), and 0.04 eV at worst."], "outcome": "On the lowest proposed path DFT couldn't converge this step's saddle, so the barrier is only an estimate, which may be too high or too low. The top is no stationary point: DFT relaxed it with its reacting coordinates held where PET-MAD's path was highest, and with springs on any other bond within the adsorbate that was about to part. ", "in_rev-vdW-DF2": {"apart": {"Mo((CH3)3CN)2Cl2*": "Mo to 3 Mo; N to 1 Mo (×2); Cl to 3 Mo (×2)", "H*": "H to 3 Mo"}, "at_the_top": {"bonds_to_the_slab_Å": {"Mo1–Mo(s)": [2.44, 2.58, 2.77, 3.37], "N15–Mo(s)": [2.0], "N29–Mo(s)": [2.2, 2.23], "Cl31–Mo(s)": [2.54, 2.67, 2.76]}, "own_bonds_Å": {"C2–C6": 1.53, "C6–C7": 1.54, "C6–C11": 1.54, "Mo1–N15": 1.99, "C6–N15": 1.48, "C16–C20": 1.54, "C20–C21": 1.53, "C20–C25": 1.53, "Mo1–N29": 1.99, "C20–N29": 1.51, "Mo1–Cl31": 2.77, "Cl30–H32": 1.31}, "bader_charge_e": -1.28, "bader_charges_e": {"Mo1": 0.95, "C2": 0.02, "C6": 0.35, "C7": 0.02, "C11": 0.02, "N15": -1.11, "C16": -0.01, "C20": 0.32, "C21": 0.01, "C25": 0.01, "N29": -1.17, "Cl30": -0.33, "Cl31": -0.58}, "work_function_eV": {"the_layer_alone": 4.84, "with_it": 4.06}, "to_the_nearest_spectators_Å": ["H32–H(l) 2.01", "H26–H(l) 2.02", "H32–H(l) 2.15"], "structure_Å": "Mo1 0.00 0.00 1.94; C2 -0.08 -4.24 3.25; H3 -1.10 -4.41 2.88; H4 0.64 -4.66 2.52; H5 0.05 -4.81 4.18; C6 0.19 -2.76 3.49; C7 -0.86 -2.23 4.48; H8 -0.78 -2.78 5.44; H9 -0.72 -1.16 4.69; H10 -1.87 -2.38 4.09; C11 1.61 -2.62 4.08; H12 1.82 -1.59 4.38; H13 2.36 -2.93 3.35; H14 1.70 -3.26 4.97; N15 0.13 -1.97 2.23; C16 1.13 1.34 4.32; H17 0.30 2.07 4.35; H18 1.65 1.36 5.29; H19 0.70 0.32 4.23; C20 2.11 1.65 3.17; C21 2.62 3.08 3.38; H22 3.44 3.32 2.68; H23 1.82 3.82 3.25; H24 3.02 3.17 4.40; C25 3.28 0.68 3.25; H26 4.06 0.94 2.52; H27 3.75 0.72 4.25; H28 2.97 -0.36 3.06; N29 1.34 1.47 1.88; Cl30 -2.03 2.85 3.59; Cl31 -2.71 -0.54 2.05; H32 -1.18 3.35 2.72; Mo(s) -1.24 0.32 -0.13; Mo(s) -0.14 -2.19 0.26; Mo(s) 1.65 0.37 -0.01; Mo(s) 0.68 2.83 0.24; Mo(s) -3.93 0.34 0.00; Mo(s) -2.93 -2.22 -0.02; H(l) 0.17 4.17 1.48; H(l) 4.73 2.08 0.99; H(l) -1.79 4.62 1.09"}}, "notes": ["Some of the clean face's values are from a cell of another width.", "The clean face's top is no saddle.", "Where a top lies below the reactants or the products, the barrier is only the rise to the higher of those."], "doubts": ["Some of these results are doubtful; see the notes after them."], "notes_on_the_results": {"doubts": ["In rev-vdW-DF2 1 of 5 starts of Mo((CH3)3CN)2Cl2* on the clean face didn't stay as they were. The lowest of those became Mo((CH3)3CN)2Cl* + Cl*, 0.01 eV below the given state, which may be short-lived.", "On PET-MAD 58 of 112 starts of Mo((CH3)3CN)2Cl2* on the clean face broke up, so it may split as it lands. Its state is only the lowest that stayed whole."]}, "run_times": ["a search for a fragment's layers with the learned potential PET-MAD (142 atoms): 2,122 s on 16 vCPUs (AMD EPYC).", "anneals by molecular dynamics, and relaxations with a learned potential, and not DFT (120 atoms): 104 s on one shared H100.", "relaxations with a learned potential, and not DFT (120 atoms): 1 s on one shared H100.", "rev-vdW-DF2 relaxation of a slab in our DFT code, 4 runs (120 atoms): 72 to 83 s each on 16 vCPUs (AMD EPYC).", "rev-vdW-DF2 single point on a slab in our DFT code, with a search for lower electronic states, 3 runs (120 atoms): 46 to 412 s each on 16 vCPUs (AMD EPYC).", "a search for a fragment's poses with the learned potential PET-MAD (131 atoms): 2,173 s on 16 vCPUs (AMD EPYC).", "a search for a step's saddles with the learned potential PET-MAD, 2 runs (132 to 152 atoms): 2,345 to 2,851 s each on 16 vCPUs (AMD EPYC, Intel Xeon).", "a search for a fragment's poses among spectators with the learned potential PET-MAD (151 atoms): 1,327 s on 16 vCPUs (Intel Xeon).", "rev-vdW-DF2 search for a saddle and its ends in our DFT code, with the learned potential PET-MAD choosing the steps (152 atoms): 28,017 s on 16 vCPUs (Intel Xeon).", "r²SCAN+rVV10 single point on a slab in our DFT code, with a search for lower electronic states, 2 runs (120 to 152 atoms): 276 to 757 s each on 16 vCPUs (AMD EPYC).", "optB88-vdW single point on a slab in our DFT code, with a search for lower electronic states, 2 runs (120 to 152 atoms): 72 to 424 s each on 16 vCPUs (AMD EPYC, Intel Xeon).", "RPBE single point on a slab in our DFT code, with a search for lower electronic states, 2 runs (120 to 152 atoms): 81 to 148 s each on 16 vCPUs (AMD EPYC, Intel Xeon).", "a run of our DFT code that needed more memory (152 atoms): 748 s on 16 vCPUs (Intel Xeon).", "rev-vdW-DF2 single point on a slab in our DFT code, with a search for lower electronic states (152 atoms): 540 s on 32 vCPUs (Intel Xeon).", "rev-vdW-DF2 force constants of an adsorbate by finite differences in our DFT code, 6 runs (152 atoms): 1,497 to 3,573 s each on 16 vCPUs (AMD EPYC, Intel Xeon)."]}